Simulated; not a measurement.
{"formula": "Ba4TiRu3O12", "space_group": "R-3m", "property": "magnetocrystalline anisotropy and orbital moments", "method": {"name": "r²SCAN with spin–orbit coupling, in the projected form, by second variation", "program": "dft", "known_error": "Our tests hardly cover such a crystal, and so don't give its error. r²SCAN has no unique form for spins that can tilt. On 60 random magnets with small cells, in the DFT code but with older PAW data and coarser k-meshes, the spin–orbit part in its multicollinear form, which we trust less, differed from the projected form's by a median of 21%, and had the other sign for 6. In the projected form, second variation came within 10% of self-consistent runs for 56 of the 58 of those that had both."}, "notes": ["These values belong to the calculated collinear order, which may well not be the real one, and another order would have others.", "With 4d and 5d ions we have set three insulators against measurements, whose sizes are uncertain by a factor of two or three. For SrRu₂O₆ and NaOsO₃ r²SCAN gave the measured easy axis, but a smaller size, by up to about five times, or fifteen with canting left out. For (NH₄)₂ReF₆, with rubidium standing in for its ammonium, it gave about twice the size that a powder's susceptibility suggests, and the other sign.", "The anisotropy is for 0 K, and includes the dipolar energy. We haven't tested the orbital moments against measurements.", "The remaining notes are on the crystal's structure and ground state.", "r²SCAN can choose the wrong magnetic order, or give one to a crystal that really has none."], "caution": "The crystal's structure or ground state is in some doubt; see the notes after the results.", "values": {"anisotropy_constant_MJ_per_m3": -6.8, "anisotropy_energy_meV_per_magnetic_atom": -5.7, "easy_plane_at_right_angles_to": "c", "direction_is_clear_of_the_known_error": null, "orbital_moments_μB": {"spins along c": {"Ru2": -0.014, "O1": 0.006, "O2": 0.002}, "spins along a": {"Ru2": -0.005, "O1": 0.004, "O2": 0.002}}}, "structure": {"cell": {"a": 5.729, "c": 28.514}, "sites": [["Ba", "6c", 0, 0, 0.1262], ["Ba", "6c", 0, 0, 0.289], ["Ti", "3a", 0, 0, 0], ["Ru", "3b", 0, 0, 0.5], ["Ru", "6c", 0, 0, 0.4109], ["O", "18h", 0.1556, 0.8444, 0.4547], ["O", "18h", 0.1645, 0.8355, 0.0391]], "relaxed_in": "r²SCAN", "starting_structure": "a guess, made by putting other elements into another crystal's structure, and relaxing or resizing it with learned potentials"}, "ground_state": {"method": "r²SCAN", "program": "dft", "energy_above_hull_meV_per_atom": 3, "magnetic_order": "antiferromagnetic"}, "notes_on_the_results": {"notes": ["In the calculated order, spins are opposed in all of the Ru2–Ru2 pairs at 5.08 Å and in all at 5.53 Å. An element's sites are numbered as they come in the structure. The real crystal's pattern can be another.", "These values may be far off, even in sign, since it is an insulator whose Ru has a d orbital of the minority spin that is 61% full.", "Spin–orbit coupling is added to the collinear state by second variation. In r²SCAN the spin moments within atomic spheres are Ru2 ±1.09, O1 ±0.10, O2 ±0.08 μB. Without spin–orbit coupling, and on a rough k-mesh, the gap is about 0.4 eV.", "The spins come out lying in the plane at right angles to c. Along c they cost 5.73 meV per magnetic atom more, so K = −6.80 MJ/m³.", "In meV per magnetic atom, the energy along a less that along c is made of −5.72 from spin–orbit coupling in second variation and −0.01 from the dipolar fields between the atoms (without a sample's shape). Half the change in each element's spin–orbit energy is Ba +0.31, Ti −0.02, Ru −6.06, O −0.06. That splits what two elements cause together equally between them, and would add up to the first part if second order were exact.", "Orbital moments are means over a site's atoms, projected on orthogonalised (Löwdin) atomic orbitals, in second variation, and positive where parallel to the atom's spin.", "The dipolar part is summed over the spin density of the run without spin–orbit coupling. It leaves out each atom's field on itself, taking an atom to be all the points that lie nearest to it.", "In its projected form, r²SCAN sees the spin density only along the direction that is being tested, so a tilt of the spins away from that direction has no exchange field.", "The finest k-mesh has 512 points, with a smearing of 0.05 eV. The directions are compared by their free energies at that smearing. The PAW data and the cutoff, of 594 eV, are the defaults of the DFT code.", "The remaining notes are on the crystal's structure and ground state.", "Without a U, the gap in r²SCAN of a compound with moments on an open d shell can be several times too narrow.", "The ground state leaves out spin–orbit coupling, which is strong on Ru, and can change or remove the moments, and with them the order and any gap."]}, "run_times": {"this_property": ["r²SCAN single point (20 atoms, 64 k-points, spin-polarised): 68 s on 4 vCPUs (Intel Xeon).", "NumPy and SciPy, dipolar sum over the spin density: 41 s on 4 vCPUs (Intel Xeon).", "r²SCAN single point with force-theorem magnetic anisotropy, continued from the converged state, 2 runs (20 atoms, 64 k-points, spin-polarised): 2.7 min and 10 min (512-point k-mesh for the non-self-consistent bands) on 4 vCPUs (Intel Xeon).", "Together these used 58 vCPU-minutes."]}}